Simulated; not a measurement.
{"formula": "TlMnZrS3", "space_group": "Cmcm", "property": "plasma frequency and Fermi velocity", "method": {"name": "r²SCAN", "program": "The DFT code and BoltzTraP2 26.3.1", "known_error": "In our tests on 28 metals, its plasma frequencies missed the measured ones by 13% in the median and were mostly too high, most of all in the magnets Fe and FeSn, at 1.7 and 2.6 times the measured."}, "notes": ["BoltzTraP2 interpolated the bands from 1225 irreducible k-points. The sums over the Fermi surface are at 300 K, without spin–orbit coupling. The plasma frequency is Drude's, unscreened. All electrons are taken to have one mean free path λ, which isn't calculated. Correlations that make electrons heavier are left out.", "These are the figures of the magnetic order that is given, and can change much with that order.", "The remaining notes are on the crystal's structure and ground state.", "Without a U, r²SCAN can turn an insulating sulfide or selenide with moments into a metal, as r²SCAN did GaV₄S₈ in our tests, though most such metals had no gap in HSE06 either.", "r²SCAN can give a metal moments that are too large, or that the real one lacks, and can choose the wrong order."], "caution": "The crystal's structure or ground state is in some doubt; see the notes after the results.", "structure": {"cell": {"a": 3.79, "b": 14.214, "c": 10.001}, "sites": [["Tl", "4c", 0, 0.2617, 0.25], ["Mn", "4c", 0, 0.5474, 0.25], ["Zr", "4a", 0, 0, 0], ["S", "4c", 0, 0.9447, 0.25], ["S", "8f", 0, 0.3761, 0.5437]], "relaxed_in": "r²SCAN", "starting_structure": "a calculated one from the Alexandria database"}, "values": {"plasma_frequency_eV": 2.09, "rms_fermi_velocity_1e5_m_per_s": 3.89, "resistivity_times_mean_free_path_1e-16_ohm_m2": 46.5, "lowest_plasma_frequency_eV": 0.3, "highest_plasma_frequency_eV": 2.99, "resistivity_times_mean_free_path_along_best_axis_1e-16_ohm_m2": 24.4, "resistivity_times_mean_free_path_along_worst_axis_1e-16_ohm_m2": null}, "ground_state": {"method": "r²SCAN", "program": "dft", "energy_above_hull_meV_per_atom": 47, "magnetic_order": "antiferromagnetic", "kind_of_order_is_decided_in_this_method": false}, "notes_on_the_results": {"notes": ["The plasma frequency is 2.99 eV along c, 2.01 along a and 0.30 along b, with a root mean square of 2.09. On their own k-mesh, these sums have 0.25 states per eV and atom at the Fermi level.", "The resistivity times λ is 24.4 × 10⁻¹⁶ Ω m² along c, 43.6 along a and 2000 along b, with a harmonic mean of 46.5. A product of over 999 isn't given as a value, since it is only rough, and the k-mesh's noise can make it far too low.", "The remaining notes are on the crystal's structure and ground state.", "The magnetic order is undecided, since the lowest states are too close to rank with confidence."]}, "run_times": {"this_property": ["r²SCAN single point with band energies, 12 runs (24 atoms, 216 k-points, spin-polarised): from 39 s (bands at 84 k-points) to 3.7 min (bands at 320 k-points) on 16 vCPUs, summing to 24 min.", "BoltzTraP2, band interpolation and Boltzmann transport, 5 runs (24 atoms, 12 bands): from 2 s (36 irreducible k-points) to 11 s (1,225 irreducible k-points) on 4 vCPUs (AMD EPYC), summing to 23 s.", "Together these used 6.6 vCPU-hours."]}}